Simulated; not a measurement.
{"formula": "Ca2FeCrO5", "space_group": "Pnma", "property": "magnetic ordering temperature, exchange couplings and magnons", "method": {"name": "r²SCAN linear response, with a classical Monte Carlo", "program": "The DFT code and UppASD 6.0.2", "known_error": "On insulators it came within a fifth of the measured ordering temperature for 10 of 16 in our first test, but within a quarter for only 3 of 11 in a second, where it gave 0.5 to 5 times the measured one."}, "notes": ["The spins are turned slightly, with all the electrons free to relax, and the energy is mapped on E = −Σ J e·e over pairs of unit vectors, so a positive J favours parallel spins.", "The magnons are from linear spin-wave theory without anisotropy.", "The response is on a k-mesh of 72 points, with 372 empty bands and a smearing of 0.05 eV.", "The response leaves out the U with which the crystal was relaxed.", "The Curie–Weiss temperature is much rougher than an ordering temperature, and can have the wrong sign where couplings compete.", "A coupling's neighbours are the number of such pairs that an atom of its first site has, on average.", "For Cr, Mn, Fe and Ni, r²SCAN's couplings are about 1.1 to 1.7 times too strong (judging by Alaei et al., arXiv:2504.15764). Classical spins order too low, which partly hides that in the temperature.", "An element's sites are numbered as they come in the structure.", "The remaining notes are on the crystal's structure and ground state.", "In our tests on oxides, the gap in r²SCAN with a U missed measured ones by 0.5 eV on average, and was about as often too wide as too narrow.", "r²SCAN+U can choose the wrong magnetic order, or give one to a crystal that really has none."], "values": {"neel_temperature_K": 339, "mean_field_temperature_K": 651, "curie_weiss_temperature_K": -659, "model_keeps_the_order": true, "magnon_bandwidth_meV": 86, "fastest_magnon_speed_km_per_s": 30, "slowest_magnon_speed_km_per_s": 20, "mean_spins_with_what_they_induce_μB": {"Fe": 4.73, "Cr": 2.84}, "chief_couplings": [{"pair": "Fe–Fe", "distance_Å": 3.39, "neighbours": 2, "spins": "opposed", "J_meV": -76.9}, {"pair": "Fe–Cr", "distance_Å": 3.66, "neighbours": 2, "spins": "opposed", "J_meV": -17.9}, {"pair": "Fe–Cr", "distance_Å": 4.98, "neighbours": 2, "spins": "parallel", "J_meV": 0.6}, {"pair": "Cr–Cr", "distance_Å": 3.89, "neighbours": 4, "spins": "opposed", "J_meV": -21.9}]}, "structure": {"cell": {"a": 5.4, "b": 14.52, "c": 5.593}, "sites": [["Ca", "8d", 0.02, 0.106, 0.4758], ["Fe", "4c", 0.0554, 0.25, 0.9329], ["Cr", "4a", 0, 0, 0], ["O", "4c", 0.4053, 0.25, 0.8761], ["O", "8d", 0.0237, 0.6377, 0.9283], ["O", "8d", 0.238, 0.517, 0.2618]], "relaxed_in": "r²SCAN+U (U = 2.5 eV on Fe and 1 eV on Cr)", "starting_structure": "a calculated one from the Materials Project"}, "ground_state": {"method": "r²SCAN+U", "program": "dft", "energy_above_hull_meV_per_atom": 10, "magnetic_order": "antiferromagnetic"}, "notes_on_the_results": {"notes": ["In this calculation it is an insulator. The moment on O2 (0.20 μB) counts as induced, and not as a spin.", "All of one atom's couplings add up to: Fe +189, Cr +121 meV. In such a sum each counts as positive where it favours this order. The model fades them out between 7 and 14 Å, and each sum is of the faded ones, though the chief couplings are given whole. In the model, parallel spins lie 157 meV per spin above this order, with the structure held.", "In the model this order is stable against every small turn, so no spiral, canting or other order lies lower.", "With the same couplings, quantum spins that all had one S would have mean-field and Curie–Weiss temperatures (S + 1)/S times as large as these classical ones. But the model's moments differ in size, and if the real spins do too, no such factor holds."]}, "run_times": {"this_property": ["r²SCAN single point (36 atoms, 32 k-points, spin-polarised, light settings): 17 s on 16 vCPUs (AMD EPYC).", "r²SCAN single point with exchange couplings (36 atoms, 72 k-points, spin-polarised): 30 min on 16 vCPUs (AMD EPYC).", "UppASD, classical Heisenberg Monte Carlo temperature scan with the model's ground state and spin waves (8 spins and 844 couplings per cell, supercells of some thousands of spins): 26 s on 16 vCPUs (AMD EPYC).", "Together these used 8.3 vCPU-hours."]}}